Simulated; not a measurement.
{"formula": "CaCoTa2N4", "space_group": "Cmcm", "property": "electric field gradients and quadrupole couplings", "method": {"name": "r²SCAN", "program": "dft", "known_error": "In our tests on 74 crystals, none a known magnet or with a U, 83 quadrupole couplings lay typically 10% from the measured ones, but small ones can be far off, and in four salts with nearly degenerate d orbitals Fe's Mössbauer splittings were mostly 1.6 to 3 times too large."}, "notes": ["The gradients are for atoms at rest. Vzz is the tensor's principal value of largest size. A coupling is the size of eQVzz/h, for the isotope's tabulated quadrupole moment Q (Stone, IAEA, INDC(NDS)-0833, 2021). A site's number counts its element's sites in the structure's order.", "Spin–orbit coupling is left out, which can move the gradients at and beside Ta. In our tests it moved some heavy elements' by next to nothing, and Bi's in Bi₂Se₃ by over half.", "The gradients are those of the magnetic state, whose order, uneven filling of the orbitals or slight distortion can give a site a gradient or an asymmetry that the structure's symmetry forbids. Where it makes a site's atoms differ, the largest is given. An NQR line leaves out the hyperfine field of that order, which would split it.", "The remaining notes are on the crystal's structure and ground state.", "r²SCAN can give a metal moments that are too large, or that the real one lacks, and can choose the wrong order.", "r²SCAN puts the magnetic metals Cr, Fe and Co too low in energy beside many of their compounds, so this crystal's energy above the hull may be too high."], "caution": "Some of these results are doubtful; see the notes after them.", "values": {"sites": {"Ca": {"Vzz_1e21_V_per_m2": 2.87, "asymmetry": 0.23, "isotope": "43Ca", "quadrupole_coupling_size_MHz": 2.84, "highest_NQR_line_MHz": 0.605}, "Co": {"Vzz_1e21_V_per_m2": 5.37, "asymmetry": 0.22, "Vzz_axis": "along a", "isotope": "59Co", "quadrupole_coupling_size_MHz": 54.5, "highest_NQR_line_MHz": 11.6}, "Ta": {"Vzz_1e21_V_per_m2": -6.58, "asymmetry": 0.9, "isotope": "181Ta", "quadrupole_coupling_size_MHz": 504, "highest_NQR_line_MHz": 98.6}, "N1": {"Vzz_1e21_V_per_m2": -1.08, "asymmetry": 0.23, "isotope": "14N", "quadrupole_coupling_size_MHz": 0.536, "highest_NQR_line_MHz": 0.433}, "N2": {"Vzz_1e21_V_per_m2": 1.43, "asymmetry": 0.92, "isotope": "14N", "quadrupole_coupling_size_MHz": 0.707, "highest_NQR_line_MHz": 0.693}, "N3": {"Vzz_1e21_V_per_m2": 1.01, "asymmetry": 0.01, "isotope": "14N", "quadrupole_coupling_size_MHz": 0.497, "highest_NQR_line_MHz": 0.373}}}, "structure": {"cell": {"a": 3.11, "b": 10.601, "c": 10.805}, "sites": [["Ca", "4c", 0, 0.1085, 0.25], ["Co", "4c", 0, 0.8392, 0.25], ["Ta", "8f", 0, 0.3693, 0.0556], ["N", "4a", 0, 0, 0], ["N", "4c", 0, 0.443, 0.25], ["N", "8f", 0, 0.2705, 0.6071]], "relaxed_in": "r²SCAN", "starting_structure": "a calculated one from the Alexandria database"}, "ground_state": {"method": "r²SCAN", "program": "dft", "energy_above_hull_meV_per_atom": 126, "magnetic_order": "antiferromagnetic"}, "notes_on_the_results": {"notes": ["By Löwdin's projections, Co's d orbitals hold 7.62 electrons, and dxy + dx²−y² − (dxz + dyz)/2 − dz² is +0.24, with z along the axis of Vzz. These counts move charge from anions to cations, so they compare only between sites with like neighbours, and to about 0.03 electron. A positive imbalance makes Vzz more positive, but uneven p orbitals, which aren't counted, often outweigh it.", "At Ca, Ta, N1, N2 and N3, a coarser mesh of k-points may change the gradient by up to a quarter, or by 0.04 × 10²¹ V/m² where it is small.", "Where the asymmetry is near 1, Vzz's sign and axis say little.", "The remaining notes are on the crystal's structure and ground state.", "The ground state's bands, in r²SCAN, touch or overlap only slightly, and that functional can close a real gap."]}, "run_times": {"this_property": ["r²SCAN single point with electric field gradients, 2 runs (16 atoms, spin-polarised): 59 s (576 k-points) and 2.8 min (1,200 k-points) on 16 vCPUs (AMD EPYC).", "r²SCAN single point (16 atoms, 576 k-points, spin-polarised): 68 s on 16 vCPUs (AMD EPYC).", "Together these used 79 vCPU-minutes."]}}